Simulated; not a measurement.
{"formula": "BaRh3Pb6", "space_group": "Cmcm", "property": "electric field gradients and quadrupole couplings", "method": {"name": "r²SCAN", "program": "dft", "known_error": "In our tests on 74 crystals, 83 quadrupole couplings of various elements lay typically 10% from the measured ones, and within 25% four times in five, though small ones can be far off."}, "notes": ["The gradients are for atoms at rest. Vzz is the tensor's principal value of largest size. A coupling is the size of eQVzz/h, for the isotope's tabulated quadrupole moment Q (Stone, IAEA, INDC(NDS)-0833, 2021). A site's number counts its element's sites in the structure's order.", "Spin–orbit coupling is left out, which can move the gradients at and beside Pb. In our tests it moved some heavy elements' by next to nothing, and Bi's in Bi₂Se₃ by over half.", "We haven't compared a gradient at Pb1, Pb2, Pb3 and Pb4 with measurement, so the known error doesn't cover it."], "caution": "Some of these results are doubtful; see the notes after them.", "values": {"sites": {"Ba": {"Vzz_1e21_V_per_m2": -2.69, "asymmetry": 0.54, "Vzz_axis": "along c", "isotope": "137Ba", "quadrupole_coupling_size_MHz": 15.3, "highest_NQR_line_MHz": 8.02}, "Rh1": {"Vzz_1e21_V_per_m2": -3.54, "asymmetry": 0.29}, "Rh2": {"Vzz_1e21_V_per_m2": 1.09, "asymmetry": 0.52}, "Pb1": {"Vzz_1e21_V_per_m2": 42.5, "asymmetry": 0.66}, "Pb2": {"Vzz_1e21_V_per_m2": -67.9, "asymmetry": 0.82}, "Pb3": {"Vzz_1e21_V_per_m2": 35.5, "asymmetry": 0.63}, "Pb4": {"Vzz_1e21_V_per_m2": 48.6, "asymmetry": 0.29}}}, "structure": {"cell": {"a": 8.299, "b": 27.246, "c": 4.561}, "sites": [["Ba", "4c", 0, 0.0903, 0.25], ["Rh", "4c", 0, 0.5375, 0.25], ["Rh", "8g", 0.1897, 0.717, 0.25], ["Pb", "4c", 0, 0.2492, 0.25], ["Pb", "4c", 0, 0.635, 0.25], ["Pb", "8g", 0.199, 0.8278, 0.25], ["Pb", "8g", 0.2012, 0.4546, 0.25]], "relaxed_in": "r²SCAN", "starting_structure": "a calculated one from the Materials Project"}, "ground_state": {"method": "r²SCAN", "program": "dft", "energy_above_hull_meV_per_atom": 0, "magnetic_order": "none"}, "notes_on_the_results": {"notes": ["At Rh1, Rh2, Pb1, Pb2, Pb3 and Pb4, a coarser mesh of k-points may change the gradient by up to a quarter, or by 0.04 × 10²¹ V/m² where it is small.", "Where the asymmetry is near 1, Vzz's sign and axis say little."]}, "run_times": {"this_property": ["r²SCAN single point with electric field gradients, 2 runs (20 atoms): 22 s (168 k-points) and 45 s (378 k-points) on 16 vCPUs (AMD EPYC)."]}}